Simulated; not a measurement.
{"material": "amorphous SiO₂/largely crystalline HfO₂ with an oxide layer of 75% Yb and 25% Ta", "family": "dipole layers between amorphous silica and largely crystalline hafnia", "design": {"dopant": "Yb", "codopant": "Ta", "share": 25}, "added_cations_1e14_per_cm2": {"Ta": 1.81, "Yb": 5.44}, "method": "Learned potentials made this structure. NEP89 quenched the two films, and PET-MAD relaxed them, and then, with every mass set to 25 u, melted the middle of the stack at 5000 K, held it at 3200 K for 4.5 ps, cooled it to 1400 K in 9 ps and then to 100 K, and relaxed it. r²SCAN in VASP at 420 eV (PAW, Γ point, dipole correction) then relaxed it for up to 12 steps, towards 0.12 eV/Å. Atoms tagged 0 stayed where the potentials put them, and those tagged 2 moved as one body. A threshold shift is the vacuum step of a blank, which is the same stack with a layer of HfO₂, less this stack's. The learned potential is poor for open 4f shells, so it melted Lu in place of Yb, and only the DFT relaxation tells the two apart. There Yb is trivalent, with its 4f electrons held in the core, so their levels are left out of the gap. Our DFT code has no PAW file of Eu, Gd or Yb with 4f in the core, so VASP calculated these cells. The undoped ones are our DFT code's.", "check_against_measurements": "This method missed its check: for six elements, differences between mean shifts were 0.32 V off, where 0.25 was allowed and predicting no change gives 0.44. That supports a large change's direction, and not its size. The other quantities are unchecked. No measured shift was compared for Yb.", "limits": "There is no silicon channel, gate metal or fixed charge, and the layer was put at the interface by hand. The potentials have no explicit long-range electrostatics. PET-MAD's energies favour large dipoles more than r²SCAN's do, so it probably exaggerates differences between layers. The slab's free faces can set its gap. The melt's height is fixed by an assumed volume for each oxide, which the added thickness mostly repeats.", "note": "This is one small glass. Its step scatters from glass to glass by 0.6 to 1.2 V, depending on the layer, so only the mean of many is a prediction. A state's shares are of its weight inside VASP's PAW spheres, and another division would give other shares.", "zero_of_the_shifts": "The blank only adds HfO₂ to HfO₂, which should shift nothing, yet its vacuum step lies 0.26 ± 0.05 V from that of the stack with no layer, for an unknown cause. So the zero of these shifts is unsure by about that much, and those from the blank were mostly more negative than the measured ones.", "threshold_shift_of_all_cells_V": {"mean": 0.003, "standard_error": 0.075, "cells": 128, "mean_from_the_stack_with_no_layer": 0.268}, "r2SCAN": {"vacuum_step_hafnia_less_silica_eV": -1.894, "slab_gap_eV": 3.981, "highest_filled_state_shares": {"O": 0.91, "Si": 0.0, "Hf": 0.06, "Yb": 0.02, "Ta": 0.0}, "lowest_empty_state_shares": {"O": 0.16, "Si": 0.02, "Hf": 0.16, "Yb": 0.01, "Ta": 0.65}, "threshold_shift_V": 0.944, "largest_force_left_eV_per_angstrom": 0.129, "dopants": {"Ta": {"effective_coordination_number": 4.31, "oxygen_bond_angstrom": 1.882, "share_of_its_oxygens_on_Si": 0.11, "share_of_its_oxygens_on_Hf": 0.78}, "Yb": {"effective_coordination_number": 4.79, "oxygen_bond_angstrom": 2.172, "share_of_its_oxygens_on_Si": 0.32, "share_of_its_oxygens_on_Hf": 0.76}}, "Si_O_Si_bridges": 44, "oxygens_on_one_Si": 8, "O_O_bonds": 0}, "structure_from_the_learned_potentials": {"cell_angstrom": [10.5, 10.5, 29.0], "elements": "O O O O Si O O Si O O O Si O O Si O O Si O O O O O O O O O O Si O Si O Si O O Si O Si O O O O Si O Si O O Si O O Si Si Si O O Si O O O O O Si Si O Si Si O Si Si Si O O O O O O O O O O Hf Hf Hf Hf Hf O Hf O O Hf Hf O O O O O O O O Hf O O O Hf Hf O Hf O O Hf Hf O Hf O O Hf O O O O O O Hf O O Hf Hf Hf O O Hf Hf Hf O Hf O O O O O O O O O Yb Ta O O Yb O O O O O Yb Ta O Yb O O O Yb Yb O O O", "tags": "0100001010110000100011001011011001110111011010101010100011111110001101102121212122212111221212222211221212211112222121111221121121112222111112211111111111111111111111", "positions_angstrom": [[1.927, 1.31, 7.53], [7.26, 6.702, 12.039], [3.949, 4.829, 5.758], [0.362, 1.265, 5.409], [1.901, 1.433, 5.897], [4.692, 8.739, 5.274], [6.526, 5.019, 10.137], [2.369, 4.428, 5.888], [1.903, 1.136, 13.384], [0.579, 6.617, 7.332], [0.334, 6.71, 11.873], [4.166, 5.589, 13.052], [9.398, 4.539, 7.109], [5.057, 4.369, 7.959], [8.849, 8.543, 5.954], [2.846, 0.21, 5.382], [0.471, 9.804, 12.129], [0.757, 1.27, 8.646], [10.086, 7.746, 5.233], [2.122, 8.178, 5.753], [0.159, 1.881, 11.757], [8.969, 4.891, 11.284], [7.41, 8.107, 5.321], [7.438, 3.297, 8.335], [7.048, 0.225, 11.89], [5.612, 6.641, 6.568], [4.608, 7.934, 9.433], [2.484, 8.649, 10.869], [5.364, 5.053, 6.528], [1.071, 4.29, 11.565], [4.228, 2.792, 11.389], [6.166, 9.104, 7.392], [8.04, 3.655, 6.858], [2.747, 2.471, 10.857], [0.216, 5.352, 9.422], [8.828, 8.218, 9.166], [9.86, 1.13, 7.841], [0.35, 0.764, 12.899], [4.458, 1.512, 12.427], [0.638, 2.682, 9.415], [2.357, 2.89, 5.335], [7.68, 9.17, 9.85], [7.746, 5.859, 10.778], [6.804, 4.389, 6.047], [1.172, 2.82, 10.936], [1.598, 4.3, 7.344], [2.976, 5.878, 14.166], [5.981, 8.136, 6.085], [3.098, 2.686, 19.484], [1.528, 5.65, 5.134], [3.462, 1.167, 13.703], [9.491, 1.085, 6.254], [6.087, 3.84, 9.131], [8.904, 10.156, 5.803], [3.611, 9.394, 7.58], [0.962, 7.053, 5.815], [4.214, 4.169, 12.259], [10.292, 8.539, 9.826], [8.354, 6.734, 9.562], [1.186, 0.128, 9.697], [5.279, 2.828, 10.149], [6.467, 9.887, 10.677], [4.026, 8.067, 10.957], [8.875, 8.168, 7.528], [4.966, 9.235, 8.471], [0.256, 5.11, 7.847], [4.036, 6.746, 11.898], [0.01, 5.398, 11.024], [3.306, 9.262, 5.981], [0.971, 9.322, 10.644], [5.452, 10.413, 9.487], [8.444, 2.309, 6.034], [2.604, 6.598, 23.804], [0.662, 4.564, 18.664], [2.6, 1.349, 23.807], [3.944, 10.178, 14.223], [6.102, 9.038, 23.863], [9.367, 7.301, 14.842], [4.349, 1.388, 21.853], [6.51, 8.167, 14.497], [9.602, 5.227, 22.333], [4.352, 2.642, 23.437], [0.853, 7.89, 23.435], [0.983, 3.048, 19.962], [7.851, 7.891, 23.434], [6.7, 10.437, 15.661], [1.821, 6.258, 18.677], [1.789, 9.708, 17.627], [7.851, 1.391, 21.852], [0.852, 2.64, 23.436], [2.792, 9.347, 15.891], [2.602, 9.039, 23.866], [7.496, 4.026, 18.598], [0.853, 4.112, 22.047], [0.848, 1.39, 21.851], [2.602, 3.79, 23.864], [9.6, 6.595, 23.805], [7.849, 6.641, 21.85], [5.725, 5.544, 20.196], [4.104, 5.945, 16.05], [6.1, 6.598, 23.805], [9.602, 3.786, 23.858], [3.936, 6.142, 18.259], [2.604, 10.477, 22.338], [9.985, 8.264, 16.489], [6.102, 1.349, 23.807], [6.102, 5.227, 22.334], [9.734, 9.793, 20.179], [1.968, 2.986, 16.925], [0.762, 1.102, 17.073], [4.391, 1.097, 19.723], [7.851, 9.364, 22.047], [6.102, 10.478, 22.337], [9.602, 9.035, 23.858], [6.102, 3.789, 23.861], [1.13, 9.396, 19.534], [4.35, 6.639, 21.848], [9.559, 3.135, 20.348], [0.341, 7.663, 18.277], [2.658, 5.066, 20.225], [2.747, 10.465, 20.244], [4.352, 4.112, 22.047], [4.351, 7.889, 23.435], [2.03, 5.811, 16.655], [4.562, 3.991, 17.086], [7.852, 2.642, 23.435], [6.375, 8.578, 16.529], [4.435, 4.324, 19.355], [4.352, 9.362, 22.048], [5.675, 2.731, 19.837], [0.403, 4.352, 16.446], [7.758, 2.445, 19.855], [9.603, 10.477, 22.335], [0.856, 9.363, 22.048], [2.602, 5.227, 22.334], [7.851, 4.114, 22.046], [4.249, 7.979, 16.177], [0.282, 4.746, 14.6], [7.452, 3.397, 15.697], [6.072, 0.061, 20.279], [2.487, 7.869, 19.769], [9.602, 1.345, 23.808], [0.851, 6.638, 21.85], [2.407, 0.835, 15.891], [0.818, 6.597, 13.888], [3.687, 2.335, 16.58], [0.756, 1.286, 19.008], [1.292, 8.352, 15.225], [7.46, 6.447, 14.032], [5.351, 5.604, 14.19], [6.34, 6.22, 16.507], [5.823, 8.65, 18.486], [9.859, 10.281, 16.497], [9.731, 0.875, 14.027], [8.415, 1.31, 15.656], [7.527, 4.746, 16.936], [9.214, 5.479, 16.835], [4.638, 7.491, 19.826], [8.174, 8.45, 17.376], [5.255, 9.013, 11.6], [4.45, 1.016, 17.647], [6.033, 9.962, 13.571], [7.784, 9.63, 19.286], [9.948, 2.547, 16.581], [8.007, 1.075, 18.525], [4.055, 2.332, 14.737]]}, "structure_after_r2SCAN": {"cell_angstrom": [10.5, 10.5, 29.0], "elements": "O O O O Si O O Si O O O Si O O Si O O Si O O O O O O O O O O Si O Si O Si O O Si O Si O O O O Si O Si O O Si O O Si Si Si O O Si O O O O O Si Si O Si Si O Si Si Si O O O O O O O O O O Hf Hf Hf Hf Hf O Hf O O Hf Hf O O O O O O O O Hf O O O Hf Hf O Hf O O Hf Hf O Hf O O Hf O O O O O O Hf O O Hf Hf Hf O O Hf Hf Hf O Hf O O O O O O O O O Yb Ta O O Yb O O O O O Yb Ta O Yb O O O Yb Yb O O O", "tags": "0100001010110000100011001011011001110111011010101010100011111110001101102121212122212111221212222211221212211112222121111221121121112222111112211111111111111111111111", "positions_angstrom": [[1.927, 1.31, 7.53], [7.248, 6.787, 11.922], [3.949, 4.829, 5.758], [0.362, 1.265, 5.409], [1.901, 1.433, 5.897], [4.692, 8.739, 5.274], [6.508, 4.988, 10.136], [2.369, 4.428, 5.888], [2.039, 1.0, 13.37], [0.579, 6.617, 7.332], [0.329, 6.697, 11.843], [4.384, 5.495, 12.94], [9.398, 4.539, 7.109], [5.057, 4.369, 7.959], [8.849, 8.543, 5.954], [2.846, 0.21, 5.382], [0.548, 9.74, 12.098], [0.757, 1.27, 8.646], [10.086, 7.746, 5.233], [2.122, 8.178, 5.753], [0.235, 1.839, 11.837], [8.931, 4.92, 11.326], [7.41, 8.107, 5.321], [7.438, 3.297, 8.335], [7.131, 0.197, 11.831], [5.612, 6.641, 6.568], [4.654, 7.903, 9.395], [2.544, 8.598, 10.834], [5.364, 5.053, 6.528], [1.031, 4.276, 11.578], [4.261, 2.708, 11.288], [6.166, 9.104, 7.392], [8.04, 3.655, 6.858], [2.744, 2.507, 10.81], [0.191, 5.319, 9.422], [8.86, 8.192, 9.15], [9.86, 1.13, 7.841], [0.464, 0.665, 12.916], [4.477, 1.368, 12.219], [0.593, 2.656, 9.452], [2.357, 2.89, 5.335], [7.705, 9.134, 9.812], [7.725, 5.867, 10.713], [6.804, 4.389, 6.047], [1.169, 2.802, 10.957], [1.598, 4.3, 7.344], [3.236, 5.746, 14.102], [5.981, 8.136, 6.085], [3.477, 2.57, 19.337], [1.528, 5.65, 5.134], [3.624, 0.994, 13.57], [9.491, 1.085, 6.254], [6.086, 3.818, 9.108], [8.904, 10.156, 5.803], [3.611, 9.394, 7.58], [0.962, 7.053, 5.815], [4.36, 4.073, 12.172], [10.329, 8.498, 9.801], [8.378, 6.69, 9.494], [1.202, 0.107, 9.678], [5.3, 2.746, 10.049], [6.508, 9.859, 10.639], [4.094, 8.024, 10.924], [8.875, 8.168, 7.528], [4.966, 9.235, 8.471], [0.256, 5.11, 7.847], [4.12, 6.675, 11.83], [-0.015, 5.38, 11.013], [3.306, 9.262, 5.981], [1.025, 9.279, 10.604], [5.459, 10.404, 9.488], [8.444, 2.309, 6.034], [3.021, 6.492, 23.579], [1.036, 4.407, 18.565], [3.017, 1.243, 23.582], [4.146, 9.988, 14.02], [6.519, 8.932, 23.638], [9.651, 7.126, 14.722], [4.766, 1.282, 21.628], [6.846, 8.037, 14.39], [10.02, 5.121, 22.108], [4.769, 2.536, 23.212], [1.27, 7.784, 23.209], [1.321, 2.815, 19.784], [8.268, 7.785, 23.209], [6.9, 10.259, 15.618], [2.148, 6.122, 18.528], [2.184, 9.523, 17.445], [8.268, 1.285, 21.627], [1.269, 2.534, 23.21], [3.107, 9.151, 15.702], [3.02, 8.933, 23.641], [7.907, 3.893, 18.517], [1.271, 4.006, 21.821], [1.265, 1.284, 21.626], [3.019, 3.684, 23.639], [10.018, 6.489, 23.58], [8.266, 6.535, 21.625], [6.114, 5.426, 19.977], [4.408, 5.789, 15.913], [6.517, 6.492, 23.579], [10.019, 3.68, 23.633], [4.276, 6.009, 18.068], [3.021, 10.371, 22.113], [10.3, 8.08, 16.356], [6.519, 1.243, 23.582], [6.519, 5.121, 22.108], [10.115, 9.722, 19.98], [2.319, 2.823, 16.75], [1.131, 0.93, 16.869], [4.78, 0.99, 19.521], [8.269, 9.258, 21.822], [6.519, 10.372, 22.112], [10.02, 8.929, 23.633], [6.52, 3.683, 23.636], [1.522, 9.29, 19.328], [4.767, 6.533, 21.622], [9.911, 2.849, 20.109], [0.661, 7.517, 18.135], [3.093, 5.012, 20.049], [3.172, 10.331, 20.04], [4.769, 4.006, 21.822], [4.769, 7.783, 23.21], [2.337, 5.656, 16.539], [4.919, 3.866, 16.897], [8.269, 2.536, 23.21], [6.667, 8.382, 16.409], [4.801, 4.209, 19.18], [4.769, 9.256, 21.823], [6.043, 2.626, 19.615], [0.733, 4.176, 16.346], [8.082, 2.218, 19.617], [10.021, 10.371, 22.11], [1.273, 9.257, 21.823], [3.019, 5.121, 22.109], [8.268, 4.008, 21.82], [4.566, 7.822, 16.031], [0.601, 4.578, 14.515], [7.73, 3.198, 15.672], [6.565, 0.068, 20.06], [2.838, 7.754, 19.57], [10.019, 1.239, 23.582], [1.268, 6.532, 21.625], [2.803, 0.651, 15.763], [1.066, 6.437, 13.772], [4.051, 2.193, 16.398], [1.194, 1.082, 18.8], [1.573, 8.18, 15.09], [7.739, 6.32, 13.835], [5.618, 5.513, 14.03], [6.66, 6.079, 16.36], [6.18, 8.545, 18.376], [10.207, 10.08, 16.479], [9.895, 0.713, 14.096], [8.634, 1.126, 15.826], [7.846, 4.602, 16.841], [9.545, 5.312, 16.704], [4.965, 7.349, 19.621], [8.482, 8.269, 17.214], [5.331, 8.962, 11.567], [4.836, 0.905, 17.49], [6.271, 9.834, 13.524], [8.18, 9.468, 19.063], [10.307, 2.377, 16.5], [8.328, 0.923, 18.176], [4.375, 2.133, 14.544]]}, "run_times": ["melt and quench of 2 cells with the learned potential PET-MAD, 64 runs (166 atoms): 2,061 to 5,567 s each on 4 vCPUs (AMD EPYC, Intel Xeon).", "r²SCAN relaxation in VASP, 128 runs (166 atoms): 935 to 7,889 s each on 16 vCPUs (AMD EPYC, Intel Xeon).", "HSE06 single point in VASP, 4 runs (166 atoms): 1,552 to 1,945 s each on 16 vCPUs (AMD EPYC)."]}